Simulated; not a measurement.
{"formula": "Y4Ni2SnGe4", "space_group": "C2/m", "property": "optical response and colour of a metal", "method": {"name": "r²SCAN", "program": "our DFT code", "known_error": "In our tests on 21 metals, its reflectance near 633 nm missed the measured one by 4 percentage points in the median, but by 19 to 28 in copper, TiN and AuAl₂, and in an earlier test by 38 in VN."}, "notes": ["The spectrum is that of independent particles, without local fields or spin–orbit coupling. The free electrons' damping isn't calculated, but taken as 0.1 eV. The transitions between bands are smeared by 0.1 eV, and their lifetimes, which would smooth peaks and dips, are left out.", "A reflectance is a flat surface's at normal incidence, and the colour is that of its mirror reflection in daylight. They and ε are means over polarisations. The film is free-standing and has that mean ε, and the sunlight is AM1.5G. The sphere is far smaller than the wavelength, and a value for a range is a mean over photon energy. The dip is the lowest clear local minimum from 390 to 750 nm, and its place is only rough.", "The lowest plasmon is taken as the first energy at which ε₁ rises through zero with an ε₂ under 2, or under 5 if that zero is sharp. The strongest peak of energy loss can lie far higher. Over 8 eV ε₁ often grazes zero, so the plasmon can be many eV wide, and another zero could have counted. Its energy hasn't been tested against measurement."], "structure": {"cell": {"a": 15.47, "b": 4.246, "c": 7.054, "beta": 108.85}, "sites": [["Y", "4i", 0.3457, 0, 0.0611], ["Y", "4i", 0.4092, 0, 0.6138], ["Ni", "4i", 0.2167, 0, 0.6422], ["Sn", "2a", 0, 0, 0], ["Ge", "4i", 0.0665, 0, 0.658], ["Ge", "4i", 0.2083, 0, 0.2781]], "relaxed_in": "r²SCAN", "starting_structure": "a calculated one, made by putting other elements into a structure from the Materials Project or the Crystallography Open Database and relaxing it with the learned potential PET-OMat"}, "values": {"unscreened_plasma_energy_of_free_electrons_eV": 2.34, "least_unscreened_plasma_energy_over_polarisations_eV": 1.99, "polarisation_of_plasmon_and_onset": "in the direction in which the crystal conducts best", "lowest_plasmon_eV": 15.27, "interband_onset_eV": null, "reflectance_percent": {"450 nm": 45, "550 nm": 51, "633 nm": 52, "650 nm": 52}, "permittivity_at_633_nm": {"ε1": 2.7, "ε2": 21}, "dip_in_reflectance": {"wavelength_nm": 470, "reflectance_percent": 44}, "interband_ε2": {"0.5 eV": 57, "0.75 eV": 36, "1 eV": 34, "1.25 eV": 30, "1.5 eV": 25, "2 eV": 20, "3 eV": 15, "5 eV": 8.5}, "colour_CIELAB": {"L*": 76, "a*": 0, "b*": 6, "C*": 6}, "sunlight_absorbed_by_an_opaque_piece_percent": 47, "daylight_through_a_10_nm_film_percent": 25, "width_of_hyperbolic_range_eV": 0.0, "absorption_of_a_small_sphere_in_water_um2_per_um3": {"400 to 700 nm": 14, "700 to 1350 nm": 5.1}, "mean_interband_ε2_from_800_to_2500_nm": 35}, "ground_state": {"method": "r²SCAN", "program": "our DFT code", "energy_above_hull_meV_per_atom": 0, "magnetic_order": "none"}, "repeats": [{"of": "a metal's optical spectrum", "report": ["Where the record gives no value, any figure that this repeat has for it isn't a value either.", "Optical spectrum by independent particles, in VASP with r²SCAN, on the structure that r²SCAN relaxed in our DFT code, without local fields or spin–orbit coupling. It takes from our DFT code what the highest bands add to ε₁. The free electrons' damping isn't calculated, but taken as 0.1 eV. VASP smears the transitions by 0.25 eV, against 0.1 in our DFT code, so more of the lowest ones' absorption can show at 0.5 eV.", "The free electrons' plasma energy is 2.43 eV (2.7 nearly perpendicular to the ab plane, 2.4 along b and 2.2 at 6° from a). The plasmon is given for light polarised in the direction in which the crystal conducts best. That polarisation's ε₁ first rises through zero at 0.36 eV, but with an ε₂ of 80 that is too damped to count as a plasmon. The lowest zero that is sharp, or has little loss, is the plasmon at 15.28 eV.", "The transitions between bands give a mean ε₂ of 55 at 0.5 eV, 33 at 1 eV, 20 at 2 eV, 14 at 3 eV and 8.7 at 5 eV. For light polarised in the direction in which the crystal conducts best, their ε₂ is already over 1 at 0.3 eV, the lowest energy that is looked at, so no onset is given. A clear window, in which it stays under 1 just above the plasmon, is looked for only where the plasmon lies under 5 eV.", "At 633 nm (1.96 eV) the mean ε is 2.4 + 20i, which carries no surface plasmon at this wavelength, so that the quality −ε₁/ε₂ counts as 0, and a flat surface reflects 52%, as a mean over polarisations. By axis, ε is −0.97 + 23i nearly perpendicular to the bc plane, 2.1 + 20i at 7° from c and 6.0 + 17i along b. With the polarisation, the reflectance runs from 46 to 56%, a contrast of 10 points.", "It reflects 46% at 450 nm, 50% at 550 nm and 52% at 650 nm. In daylight that is a lightness L* of 76, with a* = 0 (red is positive and green negative) and b* = 4 (yellow is positive and blue negative), for a chroma of 4.", "An opaque piece absorbs 47% of sunlight (AM1.5G), and a free film 10 nm thick, with its ε averaged over directions, would pass 26% of daylight.", "A sphere of it in water, far smaller than the wavelength, has a cross-section for absorption, in μm² for each μm³, of 14 from 400 to 700 nm and 5.1 from 700 to 1350 nm, as means over photon energy. It has no strong, clear peak between 0.5 and 5 eV, but rises to 60 by 5 eV. The sphere's plasmon needs ε₁ near −3.5 and a small ε₂.", "From 800 to 2500 nm the transitions between bands give a mean ε₂ of 35. Within that range their ε₂ is 55 at 0.5 eV, 40 at 0.75 eV, 33 at 1 eV, 30 at 1.25 eV and 25 at 1.5 eV.", "From 3.45 eV to 5.24 eV, ε₁ is negative for one polarisation and positive for another, and that is the widest of several such stretches. But to count as hyperbolic it has to be larger in size than ε₂ in both, and no such range is 0.05 eV wide. Within that stretch it comes nearest at 3.80 eV, where ε is −2.1 + 14i nearly perpendicular to the bc plane and 1.8 + 12i along b.", "These values are from the mean of the spectra on several k-meshes, whose plasma energies are 2.4, 2.4 and 2.5 eV."]}], "notes_on_the_results": {"notes": ["The free electrons' plasma energy is 2.34 eV (2.6 nearly perpendicular to the ab plane, 2.3 along b and 2.0 at 4° from a). The plasmon is given for light polarised in the direction in which the crystal conducts best. That polarisation's ε₁ first rises through zero at 0.36 eV, but with an ε₂ of 75 that is too damped to count as a plasmon. The lowest zero that is sharp, or has little loss, is the plasmon at 15.27 eV.", "For light polarised in the direction in which the crystal conducts best, the ε₂ of the transitions between bands is already over 1 at 0.3 eV, the lowest energy that is looked at, so no onset is given. A clear window, in which it stays under 1 just above the plasmon, is looked for only where the plasmon lies under 5 eV.", "At 633 nm, by axis, ε is −0.94 + 23i nearly perpendicular to the bc plane, 2.9 + 20i at 6° from c and 6.2 + 19i along b. Depending on the polarisation, the reflectance runs from 49 to 57%, a contrast of 8 points.", "The absorption of a small sphere of it in water has no strong, clear peak between 0.5 and 5 eV, but rises to 61 μm² per μm³ by 5 eV. The sphere's plasmon needs ε₁ near −3.5 and a small ε₂.", "From 3.47 eV to 5.23 eV, ε₁ is negative for one polarisation and positive for another, and that is the widest of several such stretches. But to count as hyperbolic it has to be larger in size than ε₂ in both, and no such range is 0.05 eV wide. Within that stretch it comes nearest at 4.20 eV, where ε is −3.3 + 11i at 34° from a and 2.2 + 11i along b."]}, "run_times": {"this_property": ["Our DFT code, r²SCAN single point with independent-particle optics (11 atoms, 288 k-points, 170 bands, k·p interpolation between the k-points): 55 s on 16 vCPUs (AMD EPYC)."]}}